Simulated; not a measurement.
{"formula": "Ca2Cu4GeP3", "space_group": "P-4m2", "property": "orbital make-up of the electronic states", "method": {"name": "r²SCAN, with Löwdin's projections of the states", "program": "our DFT code", "known_error": "In our tests on 61 crystals, our DFT code and VASP agreed within 0.05 eV on a centre and 1 point on a share nine times in ten, but another choice of orbitals often changes a share by 10 to 60% of itself, and typically moves a centre by 0.1 eV, or by 0.3 for an early metal's d and 0.7 for a metal's p."}, "notes": ["Our DFT code projects the states on free atoms' orbitals, made orthogonal by Löwdin's method, and our own script averages over energy, so counts and shares are approximate.", "A shell's centre is the mean energy of the middle 80% of its filled states, over all its element's atoms, and its marks are the means around their 10% and 90% points. Its count includes its share of the bonds, so a formally empty shell has one too.", "Energies are from the Fermi level, and states are counted down to −12 eV, or −17 for Ge 4s, Ge 4p and P 3p. A shell may have gaps between its marks, so its centre is a mean and needn't be a level. Weight in a distant band can pull a mark far out, and the centre too.", "Densities of states are of both spins, and are converged to about 5%, except beside narrow peaks and in dips. Those at the Fermi level are averaged over about 0.1 eV, so beside a steep edge they take in its tail.", "The rest of the states lies in shells that aren't named, such as most elements' outer s, or in no orbital, as between the atoms. Most metals' empty p shells aren't projected on, so their neighbours' counts and shares take in part of that weight.", "The empty d shell of Ca is projected on for the shares, and not for the counts.", "The d shell of Ca is wide enough to take in part of the neighbours' states, so its weight at the Fermi level can be too high."], "values": {"filled_shells": {"Cu 3d": {"electrons_per_atom": 9.7, "centre_eV": -3.46, "lower_mark_eV": -4.8, "upper_mark_eV": -2.0}, "Ge 4s": {"electrons_per_atom": 1.7, "centre_eV": -8.35, "lower_mark_eV": -12.0, "upper_mark_eV": -1.7}, "Ge 4p": {"electrons_per_atom": 3.1, "centre_eV": -3.78, "lower_mark_eV": null, "upper_mark_eV": -0.8}, "P 3p": {"electrons_per_atom": 4.3, "centre_eV": -3.74, "lower_mark_eV": -6.2, "upper_mark_eV": -0.8}}, "states_at_the_fermi_level_per_eV_per_atom": 0.31, "mean_states_per_eV_per_atom_in_ranges_from_the_fermi_level": {"−1.5 to 0 eV": 0.44, "−0.3 to 0 eV": 0.34, "0 to 0.3 eV": 0.19, "0 to 1.5 eV": 0.14}, "shares_at_the_fermi_level_percent": {"P 3p": 41, "Cu 3d": 24, "Ge 4p": 13, "Ca 3d": 10, "Ge 4s": 4, "the rest": 9}, "states_at_the_fermi_level_per_eV_per_atom_of_its_element": {"Ca 3d": 0.16, "Cu 3d": 0.18, "Ge 4s": 0.11, "Ge 4p": 0.39, "P 3p": 0.42}}, "structure": {"cell": {"a": 3.987, "c": 10.06}, "sites": [["Ca", "2g", 0, 0.5, 0.2389], ["Cu", "1a", 0, 0, 0], ["Cu", "1b", 0.5, 0.5, 0], ["Cu", "2g", 0, 0.5, 0.6399], ["Ge", "1c", 0.5, 0.5, 0.5], ["P", "1d", 0, 0, 0.5], ["P", "2g", 0, 0.5, 0.867]], "relaxed_in": "r²SCAN", "starting_structure": "a calculated one from the Alexandria database"}, "ground_state": {"method": "r²SCAN", "program": "our DFT code", "energy_above_hull_meV_per_atom": 43, "magnetic_order": "none"}, "notes_on_the_results": {"notes": ["Part of Ge 4p lies far down, among the s bands, which pull its lower mark down to −8.8 eV, so that isn't given as a value.", "Within 1.5 eV of the Fermi level the density of states, per eV and atom and averaged over about 0.1 eV, is highest (0.58) at −1.25 eV. Within 1.5 eV of the Fermi level it is lowest (0.087) at +1.30 eV."]}, "run_times": {"this_property": ["Our DFT code, r²SCAN single point with density of states, 2 runs (10 atoms, 324 k-points, 2,023-point k-mesh for the density of states): 27 to 30 s each on 16 vCPUs (AMD EPYC).", "Of these, the runs added for the analysis of the shells (methods run: r²SCAN) used 7.2 vCPU-minutes.", "Of these, the runs added for the analysis of the Fermi level (methods run: r²SCAN) used 8.0 vCPU-minutes.", "A calculation may also rest on runs that weren't added for it."]}}